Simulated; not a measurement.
{"formula": "V2NiGa", "space_group": "Immm", "property": "relaxed structure and formation energy", "method": {"name": "r²SCAN", "program": "dft", "known_error": "On magnetic metals in our tests, it missed measured formation enthalpies by 0.08 eV per atom and volumes by 2% on average. Its competing phases and elements may have used one too. Put on one zero, their energies agreed within 0.13 meV per atom in nine of ten, but about one magnetic run in fifty ended in another state."}, "notes": ["A learned potential took the relaxation's first steps, and DFT finished it. No distortion of lower symmetry was looked for, except any that an order of spins or orbitals brings, so the crystal may be unstable against one.", "The hull is built from a list of measured and predicted phases of these elements, in the same method. Most of those were relaxed by a learned potential and then loosely by DFT, which in a few left the potential's cell as it was.", "In our tests the cohesive energies of 22 transition metals missed by 0.4 eV per atom on average, and a compound carries its elements' errors in proportion.", "The states at the Fermi level are averaged over about 0.1 eV.", "The formation energy is relative to bcc V, ferromagnetic fcc Ni and α-Ga.", "Our list of phases has no other structure of this formula, so none was compared.", "r²SCAN can give a metal moments that are too large, or that the real one lacks, and can choose the wrong order."], "values": {"formation_energy_eV_per_atom": -0.3, "energy_above_hull_meV_per_atom": 1, "cohesive_energy_eV_per_atom": 4.51, "band_gap_eV": 0.0, "states_at_fermi_level_per_eV_per_atom": 0.67, "unenhanced_sommerfeld_coefficient_mJ_per_K2_per_mol_of_atoms": 1.58, "density_g_per_cm3": 7.46, "volume_Å3_per_atom": 12.81, "magnetic_order": "antiferromagnetic", "kind_of_order_is_decided_in_this_method": true, "net_moment_μB_per_formula_unit": 0.0, "dimensions_of_bonding": 3, "is_polar": false, "nearest_neighbours_Å": {"Ni–Ga": 2.51, "V–V": 2.51}, "neighbours": {"V": "4 V at 2.51 Å, 4 Ni (2 at 2.60 and 2 at 2.83 Å) and 4 Ga (2 at 2.66 and 2 at 2.78 Å) [cuboctahedron]", "Ni": "4 Ga at 2.51 Å and 8 V (4 at 2.60 and 4 at 2.83 Å) [cuboctahedron]", "Ga": "4 Ni at 2.51 Å and 8 V (4 at 2.66 and 4 at 2.78 Å) [cuboctahedron]"}, "shortest_distances_of_other_pairs_Å": {"Ni–Ni": 3.27, "Ga–Ga": 3.27}, "lowest_mixture_of_other_formulas": [{"formula": "VNiGa", "space_group": "P6_3/mmc", "share_of_atoms": 0.45, "formation_energy_eV_per_atom": -0.346, "structure_is_from": "Alexandria"}, {"formula": "V3Ga", "space_group": "Fm-3m", "share_of_atoms": 0.4, "formation_energy_eV_per_atom": -0.278, "structure_is_from": "our own calculations"}, {"formula": "VNi2", "space_group": "Immm", "share_of_atoms": 0.15, "formation_energy_eV_per_atom": -0.226, "structure_is_from": "the Materials Project"}], "energy_above_that_mixture_meV_per_atom": 1}, "structure": {"cell": {"a": 3.273, "b": 3.802, "c": 8.237}, "sites": [["V", "4i", 0, 0, 0.2457], ["Ni", "2b", 0, 0.5, 0.5], ["Ga", "2d", 0.5, 0, 0.5]], "relaxed_in": "r²SCAN", "before_relaxation": {"source": "a calculated one from the Alexandria database", "space_group": "Immm", "cell": {"a": 3.247, "b": 3.801, "c": 8.324}, "sites": [["V", "4i", 0, 0, 0.2456], ["Ni", "2b", 0, 0.5, 0.5], ["Ga", "2d", 0.5, 0, 0.5]]}}, "notes_on_the_results": {"notes": ["The relaxed crystal is itself among the listed phases, one from Alexandria."]}, "run_times": {"relaxation_and_ground_state": ["The learned potential PET-OMat, first guess at the structure, which DFT may not use (4 atoms): 13 s on 4 vCPUs (AMD EPYC).", "r²SCAN single point, 13 runs: from 6 s (4 atoms, 160 k-points, spin-polarised) to 26 s (8 atoms, 432 k-points, spin-polarised, light settings) on 4 vCPUs (AMD EPYC), summing to 3.3 min.", "r²SCAN single point, 9 runs (8 atoms, spin-polarised): from 11 s (480 k-points, light settings) to 22 s (432 k-points, light settings) on 16 vCPUs (AMD EPYC), summing to 2.0 min.", "r²SCAN relaxation, 2 runs (4 atoms, 6 steps): 13 s (800 k-points) and 15 s (768 k-points) on 4 vCPUs (AMD EPYC).", "r²SCAN relaxation, 3 runs: from 13 s (8 atoms, 378 k-points, spin-polarised, 6 steps) to 27 s (4 atoms, 4,320 k-points, 6 steps) on 16 vCPUs (AMD EPYC), summing to 62 s.", "r²SCAN single point with band energies (8 atoms, 880 k-points, bands at 366 k-points, spin-polarised): 21 s on 16 vCPUs (AMD EPYC).", "Together these used 71 vCPU-minutes."]}}